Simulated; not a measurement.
{"formula": "TlSr2PuBr8", "space_group": "P2/m", "property": "refractive index and optical absorption", "method": {"name": "r²SCAN+rVV10 by independent particles, moved to HSE06's gap, without excitons, local fields, phonons or spin–orbit coupling", "program": "dft", "known_error": "We have no test on magnets, and in our tests on 54 other crystals with direct gaps over 1.2 eV, it missed the refractive index measured below the gap by 3% on average."}, "notes": ["Spin–orbit coupling, which is left out, splits a partly filled f shell, and may change the gap and this spectrum markedly.", "The onsets share the error of HSE06's gap. We have no test on such magnets, and in our tests on four magnetic dioxides of actinides HSE06 missed the measured gap by 0.3 eV on average.", "Coordinates of k are in the reciprocal axes of the conventional cell.", "The remaining notes are on the crystal's structure and ground state.", "A partly filled 5f shell has several states in r²SCAN, and a calculation can end in one that is up to 0.1 eV per atom above the lowest, with another gap and another ranking of the magnetic orders.", "r²SCAN puts the filled 5f levels of plutonium too high and the empty ones too low, so the real gap may be much wider than r²SCAN's, as it was by 1.5 to 2 eV in our tests of three dioxides.", "With spin–orbit coupling a gap in r²SCAN+rVV10 is usually too narrow, so it needn't be nearer the real one than the gap without.", "r²SCAN+rVV10 can choose the wrong magnetic order, or give one to a crystal that really has none."], "caution": "Some of these results are doubtful; see the notes after them.", "structure": {"cell": {"a": 6.873, "b": 9.283, "c": 7.005, "beta": 89.9}, "sites": [["Tl", "1a", 0, 0, 0], ["Sr", "2l", 0.5, 0.2474, 0.5], ["Pu", "1b", 0, 0.5, 0], ["Br", "2m", 0.2528, 0, 0.3778], ["Br", "2n", 0.2449, 0.5, 0.3447], ["Br", "4o", 0.2521, 0.2807, 0.8586]], "relaxed_in": "r²SCAN+rVV10", "starting_structure": "a calculated one from the Alexandria database"}, "values": {"refractive_index_at_long_wavelengths": 1.77, "electronic_permittivity": 3.12, "refractive_index_at_589_nm": 1.8, "refractive_index_at_589_nm_by_polarisation": {"at 21° from c": 1.78, "at 21° from a": 1.8, "along b": 1.82}, "birefringence_at_long_wavelengths": 0.038, "birefringence_at_589_nm": 0.041, "abbe_number": 34, "onset_of_direct_absorption_at_1_per_μm_eV": 4.39, "onset_above_band_gap_eV": 1.53, "onset_of_direct_absorption_at_10_per_μm_eV": 5.62, "direct_absorption_at_589_nm_per_μm": 0, "efficiency_of_an_ideal_solar_cell_0.5_μm_thick_by_direct_absorption_percent": 0.5}, "ground_state": {"method": "r²SCAN+rVV10", "program": "dft", "energy_above_hull_meV_per_atom": 81, "magnetic_order": "ferromagnetic", "kind_of_order_is_decided_in_this_method": false}, "notes_on_the_results": {"notes": ["Every transition is moved up by 1.82 eV, which makes the least direct gap 2.87 eV, as in HSE06. That is also its band gap, to within 0.02 eV.", "The transition across r²SCAN+rVV10's least direct gap, at the zone-boundary point k = (0.5, 0, 0), is forbidden or nearly so: its Kane energy 2|p|²/m is under 0.01 eV. No transition at that point up to 3.0 eV higher has a mean Kane energy of 1 eV.", "Direct absorption that is under 1 per μm, but can still matter in a thick piece, begins at the least direct gap of 2.87 eV.", "Some polarisation reaches 1 per μm at 3.32 eV, and each has done so by 4.59 eV. But they don't all reach it at once until 5.03 eV.", "Up to 10 eV, the mean ε₂, smoothed by 0.1 eV, has peaks of 0.67 at 5.6 eV, 1.2 at 6.2 eV and 5.1 at 8.5 eV.", "Sunlight (AM1.5G) offers 2.7 mA/cm² above the band gap of 2.86 eV, of which a film 500 nm thick on a mirror, with no reflection at its front, absorbs 0.2. With only the radiative loss of a perfect absorber with that gap, a film's efficiency would be 0.5%. That is as uncertain as the absorption near the edge.", "The shift exceeds the gap that it corrects, so the strength of the absorption near the edge is uncertain. Where that absorption is strong, the index is uncertain too, even at long wavelengths. In a magnet one shift for all transitions is crude, and those within an ion's own shell, which colour many such crystals, are missing. With Tl and Pu, spin–orbit coupling could lower the edge by anything from almost nothing to about 1.2 eV, and no value from this spectrum is corrected for that. If p, d or f levels of Tl and Pu form a band edge, spin–orbit coupling mixes them, which can brighten a weak or forbidden transition, though not one that parity forbids, and can shrink the spread between polarisations. r²SCAN+rVV10 misplaces the f levels of Pu, so the transitions from or to them are unreliable.", "The remaining notes are on the crystal's structure and ground state.", "The ground state's moments on plutonium are the spins alone, without the orbital moments that spin–orbit coupling brings. The real moments on plutonium, and their order, may be quite different, or they may vanish.", "The magnetic order is undecided, since the lowest states are too close to rank with confidence."]}, "run_times": {"this_property": ["HSE06 single point with band energies (12 atoms, 3×3×3 k-mesh, bands at 7 k-points, spin-polarised): 9.5 min on 16 vCPUs (Intel Xeon).", "HSE06 single point with band energies (12 atoms, 3×3×3 k-mesh, bands at 7 k-points, spin-polarised): 4.7 min on 32 vCPUs (Intel Xeon).", "PBEsol+U single point, 3 runs (12 atoms, 8 k-points, spin-polarised): 26 s to 1.7 min each on 4 vCPUs (Intel Xeon), summing to 3.0 min.", "PBEsol+U search for the lowest filling of the orbitals (12 atoms, 8 k-points, spin-polarised, light settings): 2.7 min on 4 vCPUs (Intel Xeon).", "r²SCAN+rVV10 single point with independent-particle optics, 2 runs (12 atoms, 96 k-points, spin-polarised): 2.3 min (1 k-point for the optics, 43 empty bands) and 9.5 min (98 empty bands, k·p interpolation between the k-points) on 16 vCPUs (Intel Xeon).", "Together these used 8.6 vCPU-hours."]}}